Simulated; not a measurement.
{"formula": "K3NaCr2O8", "space_group": "P-3m1", "property": "Seebeck coefficient against doping and temperature", "of": {"carriers": "holes"}, "method": {"name": "Boltzmann equation at a constant relaxation time, on HSE06's bands with spin–orbit coupling, as our own script fitted them to its levels and r²SCAN's", "program": "The DFT code and BoltzTraP2 26.3.1", "known_error": "In our only tests with gaps over 1 eV in r²SCAN, on three oxides and TiCoSb, whose gaps reach 2.2 eV, it fell short of all 14 measured coefficients, typically by a third."}, "notes": ["BoltzTraP2 interpolated the bands from 42 k-points that symmetry leaves distinct, and misses further points near the edges by about 3 meV.", "Each mass is that of one parabolic band with as many holes and the same conductivity or Seebeck coefficient.", "The values without an axis are for grains of all orientations side by side.", "While one sign of carrier conducts, the coefficient depends on how the relaxation time changes with energy, and not on its length. The second set of values has scattering in proportion to the density of states, which in doped crystals missed measurements by more, nearly always falling short, and sometimes had the wrong sign.", "Doping only moves the Fermi level in the static crystal's bands, which is crude at 10²¹ per cm³. Phonon drag and polarons are left out, and whether the crystal can be so doped or so heated isn't calculated.", "The remaining notes are on the crystal's structure and ground state.", "In a chromate or an alkali metal's vanadate, the gap in r²SCAN can be too wide, as four were by 15 to 23% in our tests."], "caution": "Some of these results are doubtful; see the notes after them.", "structure": {"cell": {"a": 5.814, "c": 7.478}, "sites": [["K", "1a", 0, 0, 0], ["K", "2d", "1/3", "2/3", 0.3386], ["Na", "1b", 0, 0, 0.5], ["Cr", "2d", "1/3", "2/3", 0.7762], ["O", "2d", "1/3", "2/3", 0.9928], ["O", "6i", 0.1802, 0.8198, 0.6983]], "relaxed_in": "r²SCAN", "starting_structure": "a measured one from the Crystallography Open Database"}, "values": {"net_doping_per_cm3": [1e+18, 1e+19, 1e+20, 1e+21], "seebeck_coefficient_microvolt_per_K": {"300 K": [794, 595, 398, 204], "600 K": [857, 659, 461, 263], "900 K": [888, 690, 492, 293]}, "seebeck_coefficient_with_scattering_by_density_of_states_microvolt_per_K": {"300 K": [730, 532, 336, 159], "600 K": [823, 624, 426, 232], "900 K": [866, 668, 470, 272]}, "seebeck_coefficient_by_axis_microvolt_per_K": {"a": {"300 K": [792, 594, 396, 204], "600 K": [861, 662, 464, 267], "900 K": [892, 693, 495, 296]}, "c": {"300 K": [801, 602, 403, 200], "600 K": [843, 645, 446, 247], "900 K": [874, 675, 477, 278]}}, "conductivity_over_relaxation_time_1e18_per_ohm_m_s": {"300 K": [0.0058, 0.058, 0.58, 5.4], "600 K": [0.0041, 0.041, 0.41, 4.0], "900 K": [0.0032, 0.032, 0.31, 3.0]}, "conductivity_over_relaxation_time_by_axis_1e18_per_ohm_m_s": {"a": {"300 K": [0.007, 0.07, 0.69, 6.5], "600 K": [0.005, 0.05, 0.5, 4.8], "900 K": [0.0039, 0.039, 0.39, 3.8]}, "c": {"300 K": [0.0035, 0.035, 0.35, 3.4], "600 K": [0.0023, 0.023, 0.23, 2.2], "900 K": [0.0017, 0.017, 0.17, 1.6]}}, "fermi_level_below_the_valence_band_top_eV": {"300 K": [-0.18, -0.12, -0.06, 0.01], "600 K": [-0.41, -0.29, -0.17, -0.05], "900 K": [-0.67, -0.49, -0.31, -0.13]}, "conductivity_mass_in_electron_masses": {"300 K": [4.8, 4.8, 4.9, 5.2], "600 K": [6.8, 6.8, 6.9, 7.1], "900 K": [8.9, 8.9, 9.0, 9.2]}, "seebeck_mass_in_electron_masses": {"300 K": [10, 10, 10, 9.9], "600 K": [8.4, 8.4, 8.3, 8.1], "900 K": [7.1, 7.1, 7.1, 6.9]}, "highest_power_factor_over_relaxation_time_1e10_W_per_m_K2_s": {"300 K": 23, "600 K": 27, "900 K": 26}, "doping_at_that_power_factor_per_cm3": {"300 K": 1e+21, "600 K": 1e+21, "900 K": 1e+21}, "seebeck_coefficient_at_that_power_factor_microvolt_per_K": {"300 K": 204, "600 K": 263, "900 K": 293}, "gap_of_these_bands_eV": 4.49}, "ground_state": {"method": "r²SCAN", "program": "dft", "energy_above_hull_meV_per_atom": 0, "magnetic_order": "none"}, "notes_on_the_results": {"notes": ["The bands are r²SCAN's, corrected by a fit to HSE06's own levels at 35 k-points. Near the edges the fit misses a point that is left out of it by about 3 meV, on average.", "The bands have a gap of 4.49 eV, against a gap of 3.32 eV in r²SCAN with spin–orbit coupling.", "Within 0.3 eV of their top, the valence bands have maxima at Γ (one valley), at A (one valley, 0.05 eV lower), at A (one valley, 0.06 eV lower), at A (one valley, 0.10 eV lower) and further off at other points. Valleys with a barrier of under 15 meV between them count as one.", "The highest power factor is sought among the dopings of 10¹⁷ to 10²¹ per cm³ that give the coefficient the carriers' own sign, and leave the Fermi level within 0.5 eV of the gap. At 300, 600 and 900 K it is still rising at one of those limits."]}, "run_times": {"this_property": ["r²SCAN+SOC single point with band energies, 4 runs (14 atoms, 48 k-points): from 8 s (bands at 6 k-points) to 11 s (bands at 36 k-points) on 16 vCPUs (AMD EPYC), summing to 40 s.", "Gaussian-process model of a hybrid's correction to the bands, 3 runs: 1 to 2 s each on 4 vCPUs (AMD EPYC), summing to 4 s.", "HSE06+SOC single point with band energies, 2 runs (14 atoms, 18 k-points, light settings): 2.1 min (bands at 11 k-points) and 2.8 min (bands at 18 k-points) on 16 vCPUs (AMD EPYC).", "BoltzTraP2, band interpolation and Boltzmann transport (14 atoms, 10 bands, 42 irreducible k-points): 3 s on 4 vCPUs (AMD EPYC).", "BoltzTraP2, band interpolation and search for valleys (14 atoms, 10 bands, 42 irreducible k-points): 2 s on 4 vCPUs (AMD EPYC).", "Together these used 89 vCPU-minutes."]}}